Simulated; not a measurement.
{"material": "amorphous C₇₉B₁₂H₉ at 2.801 g/cm³", "family": "covalent amorphous films", "design": {"base": "C", "second": "H", "second_percent": 9, "third": "B", "third_percent": 12, "fourth": null, "fourth_percent": 0, "packing": 89}, "nominal_atomic_percent": {"B": 12.0, "C": 79.0, "H": 9.0}, "method": "One cell of this glass, which learned potentials quenched from the melt and DFT then relaxed. One cell's values scatter about the glass's. Springs hindered gas molecules from forming while it was hot, and where there is Si they also hinder any O from bonding to C or H. The density is an input. So fast a quench leaves far more dangling bonds than a real film has, and the composition may really crystallise or unmix. VASP then calculated the cells in r²SCAN+rVV10 at one k-point, without spin. A cell counts as relaxed if no force is over 0.15 eV/Å. A learned potential proposes how the ions follow a strain or a field, and directions in which it slides are pinned. That can leave one cell's modulus a fifth too high. The moduli are Voigt's averages, an upper bound. Neighbours are counted within 0.4 Å of the sum of their covalent radii but not across four-membered rings, and their means are over the atoms other than hydrogen. The mean bond length averages each kind of bond's median, and leaves out bonds to hydrogen. The formation energy is from the elements' crystals and molecules, whose runs had their own cutoff and k-meshes, with no correction. The electrons' responses are plain r²SCAN's. The spectrum is of independent electrons on a finer mesh, with the empty bands raised by HSE06's shift. The index is at 633 nm, from ε∞ in a finite field, with that spectrum's dispersion. A defect's absorption can pull a cell's index below √ε∞.", "check_against_measurements": {"summary": "Against measurements on deposited films, at their measured densities, this method's mean error, and its root-mean-square error in a change, were: Young's modulus 15% high and 31% (9 cases, and 4 with no value); index 31% high and 76% (10 cases, and 7 with no value); dielectric constant κ 4% low and 23% (13 cases, and 1 with no value). Over amorphous materials of all sorts, they were 1% high and 2% for 50 bond lengths, and 1% high and 13% for 53 coordination numbers. The index did no better than predicting no change. No formation energy or thermal conductivity was compared.", "properties": {"Young's modulus": {"bar": "missed, with an error in a change of 31%, against a bar of 22% and 143% for predicting no change", "least_change_taken_as_resolved": "37%"}, "dielectric constant κ": {"bar": "missed, with an error in a change of 23%, against a bar of 15% and 40% for predicting no change", "least_change_taken_as_resolved": "27%"}, "mean bond length": {"bar": "missed, with an error in a change of 2.7% among films, against a bar of 2% and 22% for predicting no change", "least_change_taken_as_resolved": "4%"}, "mean coordination number": {"bar": "missed, with an error in a change of 13% (15% among films), against a bar of 10% and 69% for predicting no change", "least_change_taken_as_resolved": "17%"}}, "failed": {"refractive index": "an error in a change of 76%, against a bar of 3.5% and 18% for predicting no change"}}, "atoms_in_the_cell": {"B": 12, "C": 83, "H": 10}, "density_g_per_cm3": 2.801, "youngs_modulus_gpa": 539.396, "mean_coordination": 3.611, "mean_bond_length_angstrom": 1.52, "formation_energy_ev_per_atom": 0.418, "pressure_gpa": 13.766, "bulk_modulus_gpa": 315.815, "shear_modulus_gpa": 221.911, "hse06_gap_between_levels_at_gamma_ev": 1.063, "failures": ["It gave no response to a field. The electrons didn't reach self-consistency."], "structure_from_the_learned_potential": {"cubic_cell_side_angstrom": 8.767, "positions_angstrom": {"B": [[1.901, 5.664, 4.991], [2.926, 1.07, 2.082], [0.145, 4.287, 1.777], [3.089, 6.072, 0.079], [8.135, 5.87, 5.221], [0.138, 2.486, 8.296], [1.801, 7.207, 0.953], [6.833, 5.707, 2.953], [1.222, 1.291, 5.101], [3.942, 4.979, 6.584], [2.354, 5.78, 1.63], [4.376, 5.026, 2.905]], "C": [[8.186, 5.651, 2.166], [4.844, 6.012, 7.268], [6.973, 6.936, 7.64], [1.382, 4.568, 7.869], [5.613, 4.761, 4.829], [0.26, 7.989, 6.58], [3.606, 8.726, 1.097], [0.484, 1.061, 3.759], [2.218, 2.289, 1.367], [5.697, 5.857, 0.757], [8.455, 8.579, 0.044], [5.196, 3.241, 8.045], [0.979, 5.598, 7.102], [1.114, 3.238, 7.317], [4.356, 0.445, 7.592], [0.813, 2.039, 0.962], [4.203, 7.784, 3.739], [2.831, 7.555, 3.212], [0.586, 5.09, 5.738], [4.07, 1.117, 6.31], [6.94, 8.049, 4.82], [6.029, 0.052, 0.613], [8.035, 2.886, 5.607], [0.574, 7.558, 4.068], [6.941, 6.271, 0.141], [3.157, 4.803, 5.241], [6.696, 0.341, 6.998], [0.386, 7.159, 0.28], [1.893, 0.916, 7.788], [2.924, 3.01, 0.169], [5.984, 6.616, 6.738], [3.926, 2.693, 4.007], [5.136, 1.039, 5.228], [4.572, 6.87, 4.816], [6.547, 3.138, 7.801], [8.388, 7.438, 5.207], [2.426, 7.337, 8.175], [7.657, 8.527, 2.418], [6.383, 0.379, 5.682], [4.614, 5.96, 8.65], [5.6, 5.552, 2.121], [2.543, 8.144, 1.958], [6.013, 6.908, 5.265], [4.99, 8.552, 1.483], [4.315, 0.434, 4.116], [3.555, 1.349, 3.475], [5.306, 8.141, 2.804], [3.824, 3.539, 2.754], [8.569, 2.647, 1.863], [3.025, 3.205, 5.167], [4.402, 3.032, 0.388], [6.913, 3.514, 6.416], [0.637, 3.523, 5.89], [7.734, 2.992, 4.112], [0.093, 2.415, 3.281], [1.313, 3.26, 3.584], [6.709, 5.662, 4.592], [5.324, 2.455, 4.621], [1.824, 6.958, 4.084], [6.117, 2.762, 2.148], [7.476, 2.809, 8.704], [5.618, 3.545, 5.647], [6.432, 2.399, 3.596], [8.121, 6.255, 0.828], [2.304, 3.386, 2.403], [2.277, 4.513, 0.244], [1.66, 4.486, 1.645], [7.232, 2.669, 1.315], [0.137, 8.662, 3.201], [3.121, 8.74, 8.342], [5.647, 0.38, 8.021], [0.65, 1.002, 8.687], [1.325, 0.339, 6.379], [6.639, 8.169, 3.304], [7.815, 8.227, 7.458], [4.352, 5.388, 4.488], [3.479, 2.541, 6.481], [7.376, 8.741, 1.066], [4.804, 2.996, 1.726], [2.394, 2.407, 7.574], [4.524, 3.537, 6.814], [1.636, 2.823, 4.953], [1.024, 6.992, 7.549]], "H": [[0.972, 4.301, 3.69], [0.241, 6.118, 2.694], [3.432, 5.773, 2.212], [2.104, 8.421, 6.012], [3.947, 7.141, 5.67], [6.654, 1.345, 3.487], [3.255, 0.563, 5.886], [7.201, 4.564, 6.565], [7.746, 4.045, 3.87], [8.124, 1.832, 5.877]]}}, "structure_relaxed_by_dft": {"cubic_cell_side_angstrom": 8.767, "positions_angstrom": {"B": [[1.89, 5.67, 4.992], [2.967, 1.11, 2.066], [0.137, 4.267, 1.765], [3.091, 6.064, 0.078], [8.128, 5.865, 5.23], [0.135, 2.478, 8.302], [1.825, 7.184, 0.929], [6.843, 5.651, 2.938], [1.253, 1.294, 5.085], [3.917, 5.015, 6.572], [2.385, 5.737, 1.607], [4.348, 5.032, 2.861]], "C": [[8.19, 5.619, 2.168], [4.83, 6.029, 7.285], [7.007, 6.906, 7.629], [1.379, 4.558, 7.847], [5.611, 4.784, 4.85], [0.264, 7.988, 6.573], [3.6, 0.012, 1.115], [0.481, 1.072, 3.767], [2.218, 2.296, 1.368], [5.716, 5.838, 0.739], [8.458, 8.571, 0.038], [5.196, 3.257, 8.04], [0.968, 5.585, 7.092], [1.1, 3.225, 7.309], [4.356, 0.463, 7.612], [0.813, 2.021, 0.963], [4.21, 7.83, 3.752], [2.841, 7.58, 3.215], [0.577, 5.075, 5.718], [4.074, 1.136, 6.335], [6.933, 8.052, 4.82], [6.041, 0.031, 0.606], [8.032, 2.875, 5.606], [0.586, 7.59, 4.075], [6.97, 6.221, 0.121], [3.145, 4.805, 5.235], [6.697, 0.341, 6.995], [0.403, 7.14, 0.26], [1.901, 0.914, 7.791], [2.913, 3.017, 0.166], [6.002, 6.599, 6.741], [3.917, 2.712, 4.013], [5.134, 1.068, 5.238], [4.563, 6.888, 4.818], [6.542, 3.133, 7.797], [8.386, 7.438, 5.203], [2.454, 7.327, 8.165], [7.664, 8.515, 2.416], [6.398, 0.4, 5.679], [4.616, 5.987, 8.671], [5.611, 5.512, 2.121], [2.554, 8.073, 1.956], [6.013, 6.918, 5.261], [4.996, 8.529, 1.487], [4.28, 0.464, 4.159], [3.531, 1.358, 3.495], [5.32, 8.105, 2.778], [3.805, 3.544, 2.754], [8.558, 2.634, 1.868], [3.019, 3.214, 5.17], [4.388, 3.049, 0.386], [6.916, 3.505, 6.411], [0.63, 3.512, 5.881], [7.724, 2.987, 4.114], [0.085, 2.432, 3.289], [1.303, 3.275, 3.581], [6.705, 5.681, 4.601], [5.314, 2.471, 4.618], [1.823, 6.977, 4.105], [6.107, 2.766, 2.148], [7.47, 2.771, 8.695], [5.615, 3.554, 5.648], [6.418, 2.401, 3.59], [8.143, 6.228, 0.814], [2.291, 3.38, 2.404], [2.287, 4.506, 0.218], [1.647, 4.475, 1.638], [7.222, 2.656, 1.317], [0.142, 8.681, 3.196], [3.127, 8.762, 8.351], [5.653, 0.387, 8.026], [0.653, 0.983, 8.702], [1.344, 0.333, 6.372], [6.638, 8.18, 3.3], [7.815, 8.222, 7.455], [4.356, 5.403, 4.503], [3.473, 2.562, 6.489], [7.38, 8.731, 1.056], [4.784, 2.999, 1.721], [2.393, 2.406, 7.577], [4.524, 3.567, 6.807], [1.636, 2.825, 4.947], [1.017, 6.983, 7.547]], "H": [[0.974, 4.317, 3.703], [0.251, 6.09, 2.696], [3.436, 5.836, 2.297], [2.119, 8.407, 6.013], [3.917, 7.137, 5.664], [6.644, 1.343, 3.473], [3.255, 0.588, 5.915], [7.213, 4.547, 6.566], [7.726, 4.042, 3.89], [8.108, 1.82, 5.874]]}}, "run_times": ["melt and quenches on learned NEPs in LAMMPS, and an anneal on PET-MAD-S 1.6, 6 runs (104 to 106 atoms): 3,708 to 6,597 s each on 4 vCPUs (AMD EPYC, Intel Xeon).", "r²SCAN+rVV10 relaxation in VASP, 6 runs (104 to 106 atoms): 265 to 640 s each on 16 vCPUs (AMD EPYC).", "r²SCAN response to a field in VASP, with no result, 3 runs: 47 to 2,070 s each on 16 vCPUs (AMD EPYC, Intel Xeon).", "r²SCAN+rVV10 elastic constants in VASP, 6 runs (104 to 106 atoms): 656 to 1,146 s each on 16 vCPUs (AMD EPYC).", "HSE06 levels in VASP, 4 runs (105 to 106 atoms): 40 to 67 s each on 16 vCPUs (AMD EPYC, Intel Xeon).", "r²SCAN optical spectrum in VASP, 4 runs (105 to 106 atoms): 176 to 325 s each on 16 vCPUs (AMD EPYC, Intel Xeon).", "r²SCAN response to a field in VASP (105 atoms): 1,116 s on 16 vCPUs (Intel Xeon).", "r²SCAN+rVV10 force constants in VASP (105 atoms): 445 s on 16 vCPUs (AMD EPYC)."]}